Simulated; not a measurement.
{"formula": "K2Y2HfSe6", "space_group": "C2/m", "property": "effective masses", "method": {"name": "r²SCAN+rVV10 without spin–orbit coupling or phonons, as the bare bands' conductivity masses, averaged over each edge's carriers at 300 K", "program": "The DFT code and BoltzTraP2 26.3.1", "known_error": "In our tests against HSE06 with spin–orbit coupling, r²SCAN's mean masses were 8% off for the electrons of 12 semiconductors and 13% off for the holes of nine, which were mostly too light."}, "notes": ["A carrier's mass is the harmonic mean over directions.", "The distance to the next band is the least at one k-point, among the states within 0.1 eV of the edge.", "Coordinates of k are in the reciprocal axes of the conventional cell.", "The remaining notes are on the crystal's structure and ground state.", "The gap in r²SCAN+rVV10 is typically 20 to 30% too narrow, by our tests.", "With spin–orbit coupling a gap in r²SCAN+rVV10 is usually too narrow, so it needn't be nearer the real one than the gap without."], "structure": {"cell": {"a": 7.016, "b": 12.061, "c": 8.052, "beta": 107.45}, "sites": [["K", "4g", 0, 0.1714, 0], ["Y", "4h", 0, 0.3331, 0.5], ["Hf", "2c", 0, 0, 0.5], ["Se", "4i", 0.2459, 0, 0.299], ["Se", "8j", 0.2287, 0.1573, 0.7026]], "relaxed_in": "r²SCAN+rVV10", "starting_structure": "a calculated one from the Alexandria database"}, "values": {"electron_mass_mₑ": 0.65, "electron_masses_by_direction_mₑ": {"along b": 0.38, "at 6° from the normal to the bc plane": 0.75, "at 6° from c": 1.5}, "electron_density_of_states_mass_mₑ": 0.99, "effective_density_of_conduction_states_at_300_K_per_cm3": 2.5e+19, "conduction_bottom_at": "zone-boundary point k = (0, 1, 0)", "distance_to_the_next_conduction_band_eV": 0.34, "hole_mass_mₑ": 0.66, "hole_masses_by_direction_mₑ": {"along b": 0.42, "along a": 0.49, "normal to the ab plane": 8.8}, "hole_density_of_states_mass_mₑ": 1.3, "effective_density_of_valence_states_at_300_K_per_cm3": 3.7e+19, "valence_top_at": "Γ", "distance_to_the_next_valence_band_eV": 0.0}, "ground_state": {"method": "r²SCAN+rVV10", "program": "dft", "energy_above_hull_meV_per_atom": 14, "magnetic_order": "none"}, "run_times": {"this_property": ["r²SCAN+rVV10 single point with band energies, 6 runs (11 atoms, 30 k-points): from 10 s (bands at 55 k-points) to 35 s (bands at 320 k-points) on 16 vCPUs (AMD EPYC), summing to 2.1 min.", "BoltzTraP2, band interpolation and Boltzmann transport (11 atoms, 5 bands, 659 irreducible k-points): 31 s on 4 vCPUs (AMD EPYC).", "Together these used 35 vCPU-minutes."]}}